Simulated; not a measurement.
{"formula": "Y2NbNi9", "space_group": "P4/mmm", "property": "electric field gradients and quadrupole couplings", "method": {"name": "r²SCAN", "program": "our DFT code", "known_error": "In our tests on 74 crystals, 83 quadrupole couplings of various elements lay typically 10% from the measured ones, and within 25% four times in five, though small ones can be far off."}, "notes": ["The gradients are for atoms at rest. Vzz is the tensor's principal value of largest size. A coupling is the size of eQVzz/h, for the isotope's tabulated quadrupole moment Q (Stone, IAEA, INDC(NDS)-0833, 2021). A site's number counts its element's sites in the structure's order.", "The gradient at Ni1, Ni2, Ni3 and Ni4 is less sure than the known error says. In our repeats of gradients over 0.3 × 10²¹ V/m² that passed our other checks, our DFT code's and VASP's sizes differed by over a quarter at 17 of 48 sites of Ni and 12 of 44 of Ir, against 4% of all others."], "caution": "Some of these results are doubtful; see the notes after them.", "values": {"sites": {"Y": {"Vzz_1e21_V_per_m2": -0.76, "asymmetry": 0.0}, "Nb": {"Vzz_1e21_V_per_m2": -0.88, "asymmetry": 0.0, "Vzz_axis": "along c", "isotope": "93Nb", "quadrupole_coupling_size_MHz": 6.84, "highest_NQR_line_MHz": 1.14}, "Ni1": {"Vzz_1e21_V_per_m2": -3.76, "asymmetry": 0.0, "isotope": "61Ni", "quadrupole_coupling_size_MHz": 14.7, "highest_NQR_line_MHz": 7.37}, "Ni2": {"Vzz_1e21_V_per_m2": -3.48, "asymmetry": 0.14, "isotope": "61Ni", "quadrupole_coupling_size_MHz": 13.6, "highest_NQR_line_MHz": 6.84}, "Ni3": {"Vzz_1e21_V_per_m2": -4.06, "asymmetry": 0.0, "isotope": "61Ni", "quadrupole_coupling_size_MHz": 15.9, "highest_NQR_line_MHz": 7.95}, "Ni4": {"Vzz_1e21_V_per_m2": -3.61, "asymmetry": 0.38, "isotope": "61Ni", "quadrupole_coupling_size_MHz": 14.1, "highest_NQR_line_MHz": 7.24}}}, "structure": {"cell": {"a": 3.751, "c": 11.327}, "sites": [["Y", "2g", 0, 0, 0.3304], ["Nb", "1a", 0, 0, 0], ["Ni", "1c", 0.5, 0.5, 0], ["Ni", "2e", 0, 0.5, 0.5], ["Ni", "2h", 0.5, 0.5, 0.323], ["Ni", "4i", 0, 0.5, 0.1506]], "relaxed_in": "r²SCAN", "starting_structure": "a guess, made by putting other elements into a known structure and scaling its cell"}, "ground_state": {"method": "r²SCAN", "program": "our DFT code", "energy_above_hull_meV_per_atom": 120, "magnetic_order": "none"}, "notes_on_the_results": {"notes": ["By Löwdin's projections, Nb's d orbitals hold 4.44 electrons, and dxy + dx²−y² − (dxz + dyz)/2 − dz² is −0.06, with z along the axis of Vzz. These counts move charge from anions to cations, so they compare only between sites with like neighbours, and to about 0.03 electron. A positive imbalance makes Vzz more positive, but uneven p orbitals, which aren't counted, often outweigh it.", "At Y, Ni1, Ni2, Ni3 and Ni4, a coarser mesh of k-points may change the gradient by up to a quarter, or by 0.04 × 10²¹ V/m² where it is small."]}, "run_times": {"this_property": ["Our DFT code, r²SCAN single point with electric field gradients (12 atoms, 1,152 k-points): 18 s on 16 vCPUs (AMD EPYC).", "Our DFT code, r²SCAN single point with electric field gradients (12 atoms, 588 k-points): 28 s on 4 vCPUs (AMD EPYC).", "Our DFT code, r²SCAN single point (12 atoms, 588 k-points): 49 s on 4 vCPUs (AMD EPYC).", "Together these used 9.9 vCPU-minutes."]}}